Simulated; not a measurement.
{"formula": "Rb3CuHg2Cl9", "space_group": "C2/m", "property": "Bader charges", "method": {"name": "r²SCAN+U+rVV10 (U = 3 eV on Cu), with Bader's analysis of the density", "program": "our DFT code", "known_error": "In our tests on over 100 crystals, our DFT code's and VASP's mean charges of an element differed by 0.01 e in the median, and by about 0.3 e at most, in perchlorates, where our DFT code's match a calculation with all the electrons."}, "notes": ["Sites are numbered by element in the order of the structure's list, and are given only where an element's atoms differ by 0.05 e or more.", "A Bader charge is not an oxidation state: in a salt it's usually smaller, and in an alloy it also counts how the atoms share the space.", "Our own script averages the atoms' charges, and gives any maximum of the density on a bond between two like atoms of a non-metal or metalloid to those atoms.", "The values leave out spin–orbit coupling.", "The remaining notes are on the crystal's structure and ground state.", "In our tests on five chlorides and bromides, the gap in r²SCAN with a U was up to 1.5 eV too narrow.", "r²SCAN+U+rVV10 can choose the wrong magnetic order, or give one to a crystal that really has none.", "With a U, an order of the d orbitals can distort a crystal far more than it really does."], "structure": {"cell": {"a": 12.73, "b": 7.164, "c": 8.851, "beta": 90.47}, "sites": [["Rb", "2a", 0, 0, 0], ["Rb", "4i", 0.3312, 0, 0.3169], ["Cu", "2c", 0, 0, 0.5], ["Hg", "4i", 0.3385, 0, 0.8179], ["Cl", "2b", 0, 0.5, 0], ["Cl", "4e", 0.25, 0.25, 0], ["Cl", "4i", 0.1962, 0, 0.6264], ["Cl", "8j", 0.0515, 0.2274, 0.3305]], "relaxed_in": "r²SCAN+U+rVV10 (U = 3 eV on Cu)", "starting_structure": "a calculated one from the Alexandria database"}, "values": {"mean_charges_e": {"Rb": 0.88, "Cu": 1.01, "Hg": 0.95, "Cl": -0.62}, "charges_of_unlike_sites_e": {"Cl1": -0.58, "Cl2": -0.64, "Cl3": -0.61, "Cl4": -0.62}, "mean_basin_volumes_Å3": {"Rb": 28.5, "Cu": 10.8, "Hg": 19.2, "Cl": 29.9}}, "ground_state": {"method": "r²SCAN+U+rVV10", "program": "our DFT code", "energy_above_hull_meV_per_atom": 30, "magnetic_order": "antiferromagnetic"}, "notes_on_the_results": {"notes": ["The remaining notes are on the crystal's structure and ground state.", "The crystal's relaxation began in space group P-3m1 with 15 atoms in the primitive cell, and didn't keep that symmetry."]}, "run_times": {"this_property": ["Our DFT code, r²SCAN+U+rVV10 single point with Bader charges (30 atoms, 72 k-points, spin-polarised): 4.3 min on 16 vCPUs (Intel Xeon)."]}}